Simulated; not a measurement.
{"formula": "NaBeAs", "space_group": "P6_3/mmc", "property": "electronic permittivity and Born charges", "method": {"name": "HSE06 perturbation theory, with the ions held, on the structure from r²SCAN", "program": "our DFT code", "known_error": "In our tests of HSE06 on 19 crystals without moments, the electronic permittivity was typically 2% from the measured one, and at worst 35% too low."}, "notes": ["The indices and the reflectance, at normal incidence, hold well below the gap and above the vibrations, and the polarisability is by Clausius and Mossotti's relation. A single permittivity is a mean over directions, and the single index and the reflectance follow from the mean electronic permittivity. The principal indices are listed lowest first, and the birefringence is their spread.", "Tensors have x along a and y in the plane of a and b, and a Born tensor is that of the atom at its site's listed position, with a row for each direction of the field.", "The structure's stability wasn't tested in HSE06.", "The remaining notes are on the crystal's structure and ground state.", "The gap in r²SCAN is typically 20 to 30% too narrow, by our tests."], "values": {"electronic_permittivity": 7.07, "refractive_index": 2.66, "principal_refractive_indices": [2.386, 2.784, 2.784], "birefringence": 0.398, "reflectance_below_the_gap": 0.205, "electronic_polarisability_Å3_per_formula_unit": 8.94, "electronic_permittivity_tensor": [[7.75, 0, 0], [0, 7.75, 0], [0, 0, 5.69]], "born_charges_e": [{"site": "Na", "mean": 1.15, "tensor": [[1.01, 0, 0], [0, 1.01, 0], [0, 0, 1.42]]}, {"site": "Be", "mean": 1.18, "tensor": [[1.71, 0, 0], [0, 1.71, 0], [0, 0, 0.12]]}, {"site": "As", "mean": -2.33, "tensor": [[-2.72, 0, 0], [0, -2.72, 0], [0, 0, -1.54]]}]}, "structure": {"cell": {"a": 3.814, "c": 8.888}, "sites": [["Na", "2a", 0, 0, 0], ["Be", "2c", "1/3", "2/3", 0.25], ["As", "2d", "1/3", "2/3", 0.75]], "relaxed_in": "r²SCAN", "starting_structure": "a measured one from the Crystallography Open Database"}, "ground_state": {"method": "r²SCAN", "program": "our DFT code", "energy_above_hull_meV_per_atom": 0, "magnetic_order": "none"}, "notes_on_the_results": {"notes": ["The remaining notes are on the crystal's structure and ground state.", "An estimate puts this formula's other structure higher. It rests on a stored DFT result in VASP's r²SCAN, shifted by a fit to the scale of our DFT code's r²SCAN. Only the shift depends on a structure that a learned potential relaxed."]}, "run_times": {"this_property": ["Our DFT code, HSE06 single point (6 atoms, 50 k-points): 5 s on 16 vCPUs (AMD EPYC).", "Our DFT code, HSE06 DFPT permittivity and Born charges with their ground state (6 atoms, 50 k-points, 256-point k-mesh for the field's response in a reduced basis, 1,176-point k-mesh for the sum of the electric susceptibility, 32-point k-mesh for the exact exchange in that response): 4.9 min on 16 vCPUs (AMD EPYC).", "Together these used 79 vCPU-minutes."]}}